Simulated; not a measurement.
{"formula": "SrPt2In2", "space_group": "C2/m", "property": "orbital make-up of the electronic states", "method": {"name": "r²SCAN, with Löwdin's projections of the states", "program": "our DFT code", "known_error": "In our tests on 61 crystals, our DFT code and VASP agreed within 0.05 eV on a centre and 1 point on a share nine times in ten, but another choice of orbitals often changes a share by 10 to 60% of itself, and typically moves a centre by 0.1 eV, or by 0.3 for an early metal's d and 0.7 for a metal's p."}, "notes": ["Our DFT code projects the states on free atoms' orbitals, made orthogonal by Löwdin's method, and our own script averages over energy, so counts and shares are approximate.", "A shell's centre is the mean energy of the middle 80% of its filled states, over all its element's atoms, and its marks are the means around their 10% and 90% points. Its count includes its share of the bonds, so a formally empty shell has one too.", "Energies are from the Fermi level, and states are counted down to −12 eV, or −17 for In 5s and In 5p. A shell may have gaps between its marks, so its centre is a mean and needn't be a level. Weight in a distant band can pull a mark far out, and the centre too.", "Densities of states are of both spins, and are converged to about 5%, except beside narrow peaks and in dips. Those at the Fermi level are averaged over about 0.1 eV, so beside a steep edge they take in its tail.", "The rest of the states lies in shells that aren't named, such as most elements' outer s, or in no orbital, as between the atoms. Most metals' empty p shells aren't projected on, so their neighbours' counts and shares take in part of that weight.", "The empty d shell of Sr is projected on for the shares, and not for the counts.", "The d shell of Sr is wide enough to take in part of the neighbours' states, so its weight at the Fermi level can be too high.", "These states are calculated without spin–orbit coupling, which would split In 5p and Pt 5d."], "caution": "The crystal's structure or ground state is in some doubt; see the notes after the results.", "values": {"filled_shells": {"Pt 5d": {"electrons_per_atom": 9.2, "centre_eV": -3.11, "lower_mark_eV": -4.6, "upper_mark_eV": -1.6}, "In 5s": {"electrons_per_atom": 1.3, "centre_eV": -5.91, "lower_mark_eV": -8.1, "upper_mark_eV": -1.8}, "In 5p": {"electrons_per_atom": 2.2, "centre_eV": -3.06, "lower_mark_eV": -6.4, "upper_mark_eV": -0.5}}, "states_at_the_fermi_level_per_eV_per_atom": 0.36, "mean_states_per_eV_per_atom_in_ranges_from_the_fermi_level": {"−1.5 to 0 eV": 0.44, "−0.3 to 0 eV": 0.38, "0 to 0.3 eV": 0.42, "0 to 1.5 eV": 0.45}, "shares_at_the_fermi_level_percent": {"In 5p": 39, "Pt 5d": 28, "Sr 4d": 13, "In 5s": 9, "the rest": 11}, "states_at_the_fermi_level_per_eV_per_atom_of_its_element": {"Sr 4d": 0.24, "Pt 5d": 0.25, "In 5s": 0.077, "In 5p": 0.36}}, "structure": {"cell": {"a": 10.568, "b": 4.476, "c": 5.298, "beta": 107.39}, "sites": [["Sr", "2a", 0, 0, 0], ["Pt", "4i", 0.2649, 0, 0.8536], ["In", "4i", 0.348, 0, 0.4147]], "relaxed_in": "r²SCAN", "starting_structure": "a calculated one, made by putting other elements into a structure from the Materials Project or the Crystallography Open Database and relaxing it with the learned potential PET-OMat"}, "ground_state": {"method": "r²SCAN", "program": "our DFT code", "energy_above_hull_meV_per_atom": 31, "magnetic_order": "none"}, "notes_on_the_results": {"notes": ["Within 1.5 eV of the Fermi level the density of states, per eV and atom and averaged over about 0.1 eV, is highest (0.84) at −1.45 eV. Within 1.5 eV of the Fermi level it is lowest (0.33) at −0.80 eV.", "The remaining notes are on the crystal's structure and ground state.", "The crystal lies 31 meV per atom above another structure of this formula, one from Alexandria in space group P2_1/m."]}, "run_times": {"this_property": ["Our DFT code, r²SCAN single point with density of states, 2 runs (5 atoms, 567 k-points, 3,328-point k-mesh for the density of states): 20 to 30 s each on 16 vCPUs.", "Of these, the runs added for the analysis of the shells (methods run: r²SCAN) used 5.3 vCPU-minutes.", "Of these, the runs added for the analysis of the Fermi level (methods run: r²SCAN) used 8.0 vCPU-minutes.", "A calculation may also rest on runs that weren't added for it."]}}